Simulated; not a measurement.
{"formula": "LaUO2Cl2", "space_group": "P4mm", "property": "lattice thermal conductivity", "of": {"temperature_K": 600}, "method": {"name": "the phonons' Boltzmann equation with three-phonon, four-phonon and isotope scattering but none by spins, and wave-like tunnelling between branches, on forces from r²SCAN+U", "program": "The DFT code, phono3py 4.13 and FourPhonon 1.3, with our own scripts for the force constants"}, "notes": ["The crystal is taken as perfectly ordered, and any mixing of its elements on one kind of site, as in a solid solution, would usually lower the conductivity, and greatly if their masses differ widely.", "The conductivity is a mean over directions, for the perfect lattice as it is at 0 K, whether or not that survives to this temperature.", "The force constants were fitted to the forces in 76 randomly displaced supercells, with Born charges found by perturbation theory with PBEsol+U, on the crystal as relaxed in that, with a U of 4 eV on uranium.", "The forces are those of the antiferromagnetic state that was calculated, at 0 K. Heat that the spins carry is left out, and so is their scattering of phonons. That scattering would lower the lattice's part, above all where the spins are disordered. In our test at 300 K, MnF₂, MnO and MnTe, and NiO and Fe₂O₃ with a U, came out at 0.7 to 1.4 times their measured conductivities, but Cr₂O₃ at 3.4 times.", "The strongest bonds set the cubic forces' share, which says little of a loosely held atom.", "The carriers' medians are weighted by the heat that each mode carries, and that of the free path needn't be the product of the other two. These medians follow whichever modes still carry the heat, so more scattering can raise them.", "The carriers' speed along a direction is only its part that way, and the figures that name no direction are of the mean.", "Branches are counted from the lowest at each wavevector.", "The phonons' mesh has 2,025 wavevectors, and a listed mode's share of the heat is that of all its equivalent wavevectors together. The modes nearest Γ also stand for the longer waves that the mesh misses, so their shares, and those of the lowest frequencies, depend on the mesh.", "Tunnelling between branches is in the conductivity, and is left out of the shares of the heat and of the medians.", "An element's sites are numbered in the order in which the structure lists them.", "The heat capacity and the diffusivity too are the vibrations' alone.", "Wavevectors q are in the reciprocal axes of the conventional cell.", "The vibrations are calculated without spin–orbit coupling, which can shift them with such heavy atoms.", "The remaining notes are on the crystal's structure and ground state.", "The ground state's moments on uranium are the spins alone, without the orbital moments that spin–orbit coupling brings. The real moments on uranium, and their order, may be quite different, or they may vanish.", "In our tests on UO₂, CeO₂ and CeF₃, the gap in r²SCAN+U was about 1 to 3 eV too narrow (against the measured gaps in Chen and Kaltsoyannis, J. Phys. Chem. C 126, 11426, 2022; Lukens et al., Chemical Science, 2023; and Itoh et al., Journal of Luminescence, 2009).", "With spin–orbit coupling a gap in r²SCAN+U is usually too narrow, so it needn't be nearer the real one than the gap without.", "r²SCAN+U can choose the wrong magnetic order, or give one to a crystal that really has none."], "caution": "Some of these results are doubtful; see the notes after them.", "values": {"conductivity_W_per_m_K": 1.8, "conductivity_by_axis_W_per_m_K": {"a": 2.3, "b": 2.3, "c": 0.86}, "isotopically_pure_conductivity_W_per_m_K": 1.8, "conductivity_in_100_nm_grains_W_per_m_K": 1.6, "conductivity_by_axis_within_one_100_nm_grain_W_per_m_K": {"a": 2.1, "b": 2.1, "c": 0.73}, "frequency_below_which_heat_is_carried_in_100_nm_grains_cm-1": {"50%": 74, "90%": 368}, "percent_of_heat_by_the_lowest_three_branches_in_100_nm_grains": 60, "lattice_thermal_diffusivity_mm2_per_s": 0.86, "isochoric_heat_capacity_MJ_per_m3_K": 2.09, "heat_carriers": {"median_free_path_nm": 3.9, "median_speed_km_per_s": 2.2, "median_lifetime_ps": 2.1, "percent_of_heat_capacity_that_carries_half_the_heat": 4.6}, "heat_carriers_along_the_best_direction": {"median_speed_km_per_s": 2.1, "median_lifetime_ps": 2.0, "percent_of_heat_capacity_that_carries_half_the_heat": 3.2}, "heat_carriers_along_the_worst_direction": {"median_speed_km_per_s": 1.6, "median_lifetime_ps": 5.0, "percent_of_heat_capacity_that_carries_half_the_heat": 0.38}, "frequency_below_which_heat_is_carried_cm-1": {"50%": 67, "90%": 363}, "percent_of_heat_by_frequency_cm-1": {"0 to 50": 37, "50 to 100": 27, "100 to 150": 7, "150 to 200": 5, "200 to 250": 1, "250 to 300": 4, "300 to 350": 7, "350 to 400": 7, "400 to 450": 2, "over 450": 3}, "percent_of_heat_by_branch": {"1": 23, "2": 19, "3": 21, "4": 1, "5": 2, "6": 1, "7 to 18": 32}, "modes_that_carry_the_most_heat": [{"branch": 3, "at": "q = (1/15, 0, 0)", "equivalent_wavevectors": 4, "frequency_cm-1": 21, "speed_km_per_s": 3.9, "lifetime_ps": 21, "percent_of_heat": 2.7}, {"branch": 3, "at": "q = (1/15, 0, 1/9)", "equivalent_wavevectors": 8, "frequency_cm-1": 30, "speed_km_per_s": 3.8, "lifetime_ps": 7.5, "percent_of_heat": 1.6}, {"branch": 3, "at": "q = (0, 0, 1/9)", "equivalent_wavevectors": 2, "frequency_cm-1": 20, "speed_km_per_s": 3.6, "lifetime_ps": 26, "percent_of_heat": 1.4}, {"branch": 1, "at": "q = (1/15, 0, 1/9)", "equivalent_wavevectors": 8, "frequency_cm-1": 14, "speed_km_per_s": 1.9, "lifetime_ps": 24, "percent_of_heat": 1.2}, {"branch": 3, "at": "q = (1/15, 1/15, 1/9)", "equivalent_wavevectors": 8, "frequency_cm-1": 40, "speed_km_per_s": 4.1, "lifetime_ps": 5.6, "percent_of_heat": 1.2}, {"branch": 3, "at": "q = (2/15, 1/15, 1/9)", "equivalent_wavevectors": 16, "frequency_cm-1": 55, "speed_km_per_s": 3.7, "lifetime_ps": 3.9, "percent_of_heat": 1.1}, {"branch": 3, "at": "q = (1/15, 1/15, 0)", "equivalent_wavevectors": 4, "frequency_cm-1": 36, "speed_km_per_s": 4.4, "lifetime_ps": 7.8, "percent_of_heat": 1.1}, {"branch": 1, "at": "q = (1/15, 0, 0)", "equivalent_wavevectors": 4, "frequency_cm-1": 12, "speed_km_per_s": 2.3, "lifetime_ps": 24, "percent_of_heat": 1.1}], "heat_capacity_weighted_anharmonic_linewidth_percent_of_frequency": 6.0, "cubic_forces_at_classical_thermal_displacements_percent_of_harmonic": 20, "four_phonon_percent_of_heat_carrying_phonons_scattering": 14, "tunnelling_percent_of_conductivity": 15}, "structure": {"cell": {"a": 4.082, "c": 6.929}, "sites": [["La", "1a", 0, 0, 0], ["U", "1b", 0.5, 0.5, 0.3555], ["O", "2c", 0.5, 0, 0.18], ["Cl", "1a", 0, 0, 0.5461], ["Cl", "1b", 0.5, 0.5, 0.8105]], "relaxed_in": "r²SCAN+U (U = 1 eV on uranium)", "starting_structure": "a calculated one from the Open Quantum Materials Database"}, "ground_state": {"method": "r²SCAN+U", "program": "dft", "energy_above_hull_meV_per_atom": 0, "magnetic_order": "antiferromagnetic"}, "notes_on_the_results": {"notes": ["The conductivity would be 15% higher without four-phonon scattering, and 1% higher in the relaxation-time approximation.", "Our own correction for the longest sound waves, which phono3py's mesh samples poorly, gives 5% of the conductivity.", "The grains' walls are taken to scatter every phonon. The conductivity in grains includes 0.27 W/(m K) of tunnelling, which was calculated again with the walls' scattering added to the modes' widths. The values by axis within one grain include tunnelling.", "Tunnelling isn't calculated again for the mean values without four-phonon scattering and with one isotope of each element, but is held at 0.27 W/(m K).", "By the fitted force constants, the lowest optical mode at Γ is 97 cm⁻¹, moving the atoms mostly perpendicular to c, with 49% of its kinetic energy on U, 31% on La and 19% on Cl (13% on Cl2); and the lowest mode of the waves that double the cell, at Z, is 38 cm⁻¹, moving the atoms mostly perpendicular to c, with 63% of its kinetic energy on U and 29% on La. Under 40 cm⁻¹ the fit can be off by tens of cm⁻¹, and can hide a weak instability. A mode can be low because its atoms are heavy, so these shares needn't show which atom is held most loosely.", "At 600 K its phonons are strongly damped. Heat then also shifts their frequencies, which is left out, and can change the value by a third or more.", "A separate calculation of its harmonic spectrum, by frozen waves, found no imaginary mode at its own wavevectors."], "on_the_method": {"known_error": "In our test of r²SCAN near 300 K on 7 crystals with such strongly damped phonons, it was typically a factor of 1.4 from the measured value, and mostly too low. None of those was a metal or a magnet, or held hydrogen."}}, "run_times": {"this_property": ["Drawing of randomly displaced supercells: 1 s on 4 vCPUs (AMD EPYC).", "r²SCAN+U single point, 68 runs (spin-polarised): from 6.6 min (36 atoms, 9 k-points) to 86 min (48 atoms, 2×2×2 k-mesh) on 16 vCPUs (Intel Xeon), summing to 27 h.", "r²SCAN+U single point, 12 runs (60 atoms, 2×2×2 k-mesh, spin-polarised): 17 to 37 min each on 32 vCPUs, summing to 5.2 h.", "r²SCAN+U single point, with its SCF unconverged, 12 runs (60 atoms, 2×2×2 k-mesh, spin-polarised): 7.9 to 34 min each on 16 vCPUs (Intel Xeon), summing to 2.8 h.", "PBEsol+U single point, 9 runs (12 atoms, spin-polarised): from 15 s (32 k-points, light settings) to 88 s (200 k-points) on 4 vCPUs (Intel Xeon), summing to 6.0 min.", "PBEsol+U search for the lowest filling of the orbitals, 2 runs (12 atoms, 16 k-points, spin-polarised, light settings): 9 s to 1.7 min each on 4 vCPUs (Intel Xeon).", "PBEsol+U relaxation (12 atoms, 36 k-points, spin-polarised, 6 steps): 92 s on 4 vCPUs (Intel Xeon).", "PBEsol+U single point with band energies (12 atoms, 200 k-points, bands at 51 k-points, spin-polarised): 49 s on 16 vCPUs (Intel Xeon).", "PBEsol+U single point with band energies (12 atoms, 200 k-points, bands at 25 k-points, spin-polarised): 97 s on 4 vCPUs (Intel Xeon).", "PBEsol+U DFPT permittivity and Born charges with their ground state (12 atoms, 75 k-points, 144-point k-mesh for the field's response in a reduced basis, 384-point k-mesh for the sum of the electric susceptibility, spin-polarised): 4.1 min on 16 vCPUs (Intel Xeon).", "phono3py and FourPhonon, phonon Boltzmann transport with three-phonon scattering and randomly sampled four-phonon processes, after a fit of force constants to given forces (6 atoms, 2,025 three-phonon q-points): 3.5 min on 16 vCPUs (AMD EPYC).", "Together these used 645 vCPU-hours."]}}